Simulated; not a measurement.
{"formula": "Ta2O3(TeO3)2", "space_group": "P2_1/c", "property": "point defect", "of": {"defect": "W on Ta's site", "site": ["Ta", "4e", 0.3671, 0.0042, 0.5986]}, "method": {"name": "HSE06 supercell at one k-point, with the atoms held where r²SCAN left them after a search in PBEsol, and corrected for its size", "program": "VASP 6.6.1, with our DFT code for the band gap and the permittivities, and pydefect 0.10.1 for the correction"}, "notes": ["Each charge's spin was chosen at a k-point that splits degenerate levels, and in PBEsol unless another came close there, so a higher one may be the true one. Only the nearest neighbours are listed, so longer bonds may be left out.", "Spin–orbit coupling is left out, though it is strong in the 5d shell of W, so any level or spin that involves that shell is less sure.", "The remaining notes are on the crystal's structure and ground state.", "In a wide-gap oxide of Ti, V, Nb, Ta, Mo or W, the gap in r²SCAN is typically 0 to 15% below the measured edge of absorption, by our tests."], "caution": "Some of these results are doubtful; see the notes after them.", "structure": {"cell": {"a": 7.155, "b": 7.557, "c": 14.731, "beta": 102.78}, "sites": [["Ta", "4e", 0.0538, 0.2011, 0.9329], ["Ta", "4e", 0.3671, 0.0042, 0.5986], ["Te", "4e", 0.1292, 0.6367, 0.8162], ["Te", "4e", 0.461, 0.064, 0.8338], ["O", "2a", 0, 0, 0], ["O", "2d", 0.5, 0, 0.5], ["O", "4e", 0.0946, 0.5923, 0.6886], ["O", "4e", 0.1142, 0.0977, 0.3531], ["O", "4e", 0.1751, 0.6705, 0.0526], ["O", "4e", 0.2076, 0.196, 0.5439], ["O", "4e", 0.2771, 0.0487, 0.7202], ["O", "4e", 0.2845, 0.065, 0.9104], ["O", "4e", 0.3986, 0.657, 0.8327], ["O", "4e", 0.4803, 0.1914, 0.3284]], "relaxed_in": "r²SCAN", "starting_structure": "a measured one from the Crystallography Open Database"}, "values": {"host_band_gap_eV": 4.67, "stable_charges": null, "transition_levels": [{"charges": "+1/0", "above_valence_band_eV": 3.53, "below_conduction_band_eV": 1.14}, {"charges": "0/-2", "above_valence_band_eV": null, "below_conduction_band_eV": null}, {"charges": "-2/-3", "above_valence_band_eV": 4.57, "below_conduction_band_eV": 0.1}]}, "ground_state": {"method": "r²SCAN", "program": "our DFT code", "energy_above_hull_meV_per_atom": 0, "magnetic_order": "none"}, "notes_on_the_results": {"notes": ["Charges from +1 to −3 were calculated, in a supercell of 104 atoms whose images lie 10.4 Å apart. There, at one mean-value k-point, away from Γ, VASP relaxed 24 defect structures with PBEsol, and then, with r²SCAN, the best at each charge that the defect held. A relaxation stops, often at its first step in the second functional, once it is predicted to gain under 4 meV more in the first or 8 meV in the second, and that gain is counted. One that runs out of steps may have up to 50 meV left. The size correction (after Kumagai and Oba) uses a static permittivity of 20 to 27 by axis. Of two sites it is on the one that is lowest at a charge of +1, by 0.12 eV in PBEsol. Its other charges were started only there, and on another site its levels may differ.", "VASP then ran HSE06 on five of the defect's structures and on the perfect cell, with the atoms held. Those are the states that were stable in r²SCAN or might become so, with any other spin that lay lowest in PBEsol but that neither of the two could hold, and the hybrid hasn't tested any other charge. The valence-band top is the perfect cell's highest level, moved by r²SCAN's step from its k-point to the true top, and the gap of 4.7 eV is HSE06's by our DFT code. These values leave out spin–orbit coupling, which narrows the ground state's gap by 0.10 eV.", "At a charge of −1 it was run only without spin, between two states that have spin. So a lower state there may have been missed, and the level that skips it isn't settled.", "As the Fermi level rises through the gap, the defect's charge seems to go from +1 to 0, then −2, then −3. (+1/0) lies 3.53 eV above the valence-band top and 1.14 eV below the conduction-band bottom. (0/−2) isn't settled, and came out 3.86 eV above the valence-band top and 0.82 eV below the conduction-band bottom. It takes more than one electron at once (negative U), and there the charge −1 lies 0.11 eV higher. (−2/−3) lies 4.57 eV above the valence-band top and 0.10 eV below the conduction-band bottom.", "Counting from the valence-band top, the study from r²SCAN's energies, in the same gap, has (+1/0) at 3.65 eV; (0/−1) at 3.75 eV; (−1/−2) at 3.82 eV; (−2/−3) at 4.30 eV.", "At a charge of +1, it has 6 O at 1.82 to 2.08 Å, where Ta had 6 O at 1.90 to 2.10 Å. At a charge of 0, with one unpaired electron and 78% of the atoms' spin on one W, it has 6 O at 1.82 to 2.10 Å, where Ta had 6 O at 1.90 to 2.10 Å. At a charge of −2, with one unpaired electron and 78% of the atoms' spin on one W, it has 6 O at 1.76 to 2.10 Å, where Ta had 6 O at 1.90 to 2.10 Å, and one Te atom has moved 0.7 Å away from the defect's site. At a charge of −3, it has 5 O at 1.75 to 2.05 Å, where Ta had 6 O at 1.90 to 2.10 Å (of which 1 O is now 2.41 Å away), and 3 O atoms have moved 0.7 to 0.9 Å off their sites.", "Where W has a partly filled d or f shell, its levels are less sure, since its structures and spins come from semilocal functionals, and a hybrid too can misplace such a shell. That near the conduction-band bottom, and at so high a charge, (−2/−3) may not lie in the gap at all, given the error of the correction for the cell's size.", "In r²SCAN another spin lay about as low at a charge of −1. The hybrid may not have been run with that spin, so such a charge may be more stable than it seems here.", "In the study in r²SCAN, the last electron at a charge of −3 is bound hardly more deeply, if at all, than one that traps itself in the perfect crystal, which gains 0.43 eV with its self-interaction avoided. So it may belong or pass to the host, and that charge may not be stable. In such a compound of Ta, HSE06's gap may be too wide as well as too narrow, and the levels' depths err with it."], "on_the_method": {"known_error": "Twenty donors' levels were 0.13 eV from measured ones on average, but the eight deeper than 0.1 eV were 0.3 off and the worst 1.2."}}, "run_times": {"this_property": ["Our DFT code, r²SCAN single point (52 atoms, 18 k-points): 15 s on 16 vCPUs (Intel Xeon).", "Our DFT code, HSE06 single point with band energies (52 atoms, 8 k-points, bands at 2 k-points): 2.1 min on 32 vCPUs (AMD EPYC).", "Our DFT code, r²SCAN single point with band energies (52 atoms, 24 k-points, bands at 4 k-points): 11 s on 16 vCPUs (AMD EPYC).", "Our DFT code, r²SCAN DFPT Γ-point phonons, permittivity and Born charges with their ground state (52 atoms, 18 k-points, further k-points of its own for the field's response): 2.8 min on 16 vCPUs (AMD EPYC).", "pydefect, finite-size charge corrections, 30 runs: 1 to 3 s each on 4 vCPUs (AMD EPYC), summing to 62 s.", "Its runs, timed or not, include those on the perfect crystal, and the semilocal search for the defect's structures."]}}